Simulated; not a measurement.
{"step": "H in the O vacancy → the vacancy + H on a nearby anion, in a cell of charge +1", "site": "a vacancy of O", "place": "0.1 Å into the amorphous SiO₂ from interface 2, amorphous InGaZnO₄ over amorphous SiO₂", "stack": "amorphous SiO₂ on amorphous InGaZnO₄", "series": ["the reactions of one O vacancy (at O180, a vacancy of O) in a stack of amorphous SiO₂ on amorphous InGaZnO₄, by the reagent", "the step H in the O vacancy → the vacancy + H on a nearby anion, in a cell of charge +1, at the O vacancy of amorphous SiO₂ in a stack of amorphous SiO₂ on amorphous InGaZnO₄, by its depth at interface 2, amorphous InGaZnO₄ over amorphous SiO₂"], "model": "The clean cell has 245 atoms and is 11.0 × 11.0 Å in the plane. It repeats 14 Å of amorphous InGaZnO₄ and 12 Å of amorphous SiO₂, with no vacuum. The periodic stack has 14 Å of amorphous InGaZnO₄ and 12 Å of amorphous SiO₂, with two abrupt interfaces and no hydrogen. Both glasses were melted and quenched together, with walls to keep their cations from mixing, on the learned potential NEP89, and then annealed on the learned potential PET-MAD, while a restraint kept the layers from polarising along the normal. This one was chosen from 8 that r²SCAN relaxed, by their energies, gaps, built-in fields and odd coordinations. r²SCAN aged it by keeping whichever of 644 local disturbances lowered it, and relaxed its atoms and its period at a fixed area. The disorder of so small a cell leaves a built-in field of about 0.6 V/nm in the amorphous SiO₂, in r²SCAN. It is one model of many possible local structures.", "method": "Plane-wave PAW DFT in our DFT code, with waves that fade out about a cutoff of 510 eV and end at 561, the one k-point (¼, ¼, ¼) and 0.01 eV of Gaussian smearing. A model of springs sketched routes for this step, with its possible partners and the sides from which they meet. A learned potential followed those, and proposed 4 routes. The meta-GGA r²SCAN took a single point at each one's top, and relaxed the ends of the lowest 1, with all atoms free in a fixed lattice. It ran a climbing-image nudged elastic band of five inner images on 1 of them. The screened hybrid HSE06 then relaxed that route's ends and band again. The values in the double range-separated hybrid HISS are single points on HSE06's structures. A charge's periodic images are removed by this study's own solution of Komsa and Pasquarello's model for layered dielectrics. A band edge is the bulk's in the same functional, lined up by the potential in its layer. Every functional's start, top and end were solved with a search for lower electronic states. This is one step at one site of one model, and another mechanism can be lower. The energies have no vibrations, tunnelling or temperature.", "known_errors": "Against 10 measured activation energies of H₂'s reaction with dangling bonds and of the H's loss, with zero-point terms, HSE06 was 0.35 eV off on average (16% of their size). That missed our marks, but beat predicting no change between like cases. The others' mean misses were: HISS 0.36 eV (17%), r²SCAN 0.39 eV (18%). At the Si and Ge of a channel, its barriers counted from H₂ in the gas were on average 0.33 eV too low (21%), and its energies to free an H atom 0.48 eV too high (18%). Some of the measured barriers count from H₂ dissolved in the oxide, which could move that first error by 0.1 eV (6%) either way. Those are all in Si, SiGe, SiC or SiO₂, and no other material's, passivant's or step's energy was checked. In 162 cases drawn at random, a wider search from another seed found a top over 0.1 eV lower in r²SCAN for 11, by up to 1.05 eV (65% of its barrier). In 124 cases, VASP's r²SCAN barrier on the same structures differed by 0.01 eV on average (0.9%).", "notes": ["In HSE06 an atom over 5 Å away moves by over 0.4 Å between the ends, so the energies may include a change in the stack itself.", "The two paths differ in whether In27–O225, In23–O204, Zn45–O140 and Zn59–O90 change, so some of the functionals' spread may come from that."], "conventions": "The reaction energy is the end's less the start's. Each is this route's own local minimum, with the reactants or the products side by side, and their lowest form can lie well under it. Atoms keep their numbers in the clean stack, but for added ones and the site's own H, which follow those, and z runs across the layers. Each near atom is given in one periodic image, so a bond may cross the cell's edge. An IAO charge is an atom's charge in our DFT code's intrinsic atomic orbitals. This thin cell's gap is wider than the bulk's, so it can hold a carrier on atoms that it would leave in a thick layer.", "bonds_in_HSE06": {"broken": ["In27–O225", "In39–O88", "Si170–H246"], "formed": ["Ga6–O213", "Ga7–O68", "In23–O204", "In39–Si170", "In40–O88", "Zn45–O140", "Zn59–O90", "Zn60–O62", "O92–H246"]}, "barrier_eV": {"HSE06": 1.81, "HISS": 2.14, "r²SCAN": 1.76}, "reverse_barrier_eV": {"HSE06": 1.34, "HISS": 1.38, "r²SCAN": 1.38}, "reaction_energy_eV": {"HSE06": 0.48, "HISS": 0.76, "r²SCAN": 0.38}, "agreement_of_the_functionals": {"spread_of_the_barrier": "0.38 eV, or 21% of HSE06's barrier", "all_give_the_reaction_energy_one_sign": true}, "paths": {"HSE06": {"distance_along_it_angstrom": [0.0, 1.11, 2.26, 3.42, 4.56, 5.84, 7.0], "uncorrected_energy_eV": [0.0, 0.16, 0.37, 1.77, 0.85, 0.63, 0.43], "lengths_angstrom": {"Ga6–O213": [2.82, 2.63, 2.35, 2.2, 2.15, 2.15, 2.23], "Ga7–O68": [2.97, 2.62, 2.43, 2.44, 2.42, 2.37, 2.3], "In23–O204": [2.62, 2.54, 2.27, 2.15, 2.15, 2.19, 2.26], "In27–O225": [2.46, 2.55, 2.62, 2.62, 2.69, 2.8, 2.77], "In34–H246": [3.04, 3.06, 3.13, 2.62, 2.43, 2.55, 2.72], "In39–O88": [2.18, 2.61, 3.34, 3.74, 4.15, 4.12, 3.97], "In39–Si170": [4.22, 4.1, 3.71, 3.26, 2.8, 2.75, 2.79], "In39–H246": [2.89, 2.73, 2.32, 2.11, 2.41, 2.62, 2.81], "In40–O88": [2.78, 2.34, 2.16, 2.14, 2.13, 2.12, 2.11], "Zn45–O140": [2.67, 2.5, 2.4, 2.39, 2.38, 2.33, 2.29], "Zn59–O90": [2.49, 2.36, 2.41, 2.52, 2.4, 2.25, 2.17], "Zn60–O62": [2.97, 2.54, 2.36, 2.37, 2.37, 2.31, 2.23], "O92–H246": [2.71, 2.74, 2.49, 1.25, 0.96, 0.96, 0.97], "Si170–H246": [1.5, 1.51, 1.51, 1.83, 2.61, 3.59, 4.23]}}, "r²SCAN": {"distance_along_it_angstrom": [0.0, 1.28, 2.44, 3.54, 4.68, 6.05, 7.3], "uncorrected_energy_eV": [0.0, 0.14, 0.33, 1.71, 0.85, 0.62, 0.33], "lengths_angstrom": {"Ga6–O213": [2.67, 2.55, 2.36, 2.28, 2.2, 2.19, 2.25], "Ga7–O68": [2.86, 2.38, 2.29, 2.3, 2.27, 2.27, 2.24], "In34–H246": [3.02, 3.1, 3.15, 2.62, 2.44, 2.54, 2.77], "In39–O88": [2.24, 3.03, 3.41, 3.8, 4.19, 4.15, 3.97], "In39–Si170": [4.23, 3.84, 3.62, 3.19, 2.8, 2.76, 2.81], "In39–H246": [2.86, 2.41, 2.18, 2.05, 2.42, 2.6, 2.79], "In40–O88": [2.58, 2.2, 2.16, 2.14, 2.13, 2.13, 2.13], "Zn60–O62": [2.8, 2.27, 2.21, 2.21, 2.2, 2.2, 2.17], "O92–H246": [2.75, 2.73, 2.44, 1.3, 0.97, 0.97, 0.97], "Si170–H246": [1.51, 1.53, 1.52, 1.83, 2.59, 3.54, 4.26]}}}, "hydrogen's_vibrations_in_r²SCAN": {"moving_atoms_with_all_others_held": ["H246"], "harmonic_modes_per_cm": {"start": [799, 876, 2028], "top": ["1459i", 975, 1344], "end": [649, 841, 3499]}, "zero_point_energy_to_add_eV": {"barrier": {"H": -0.086, "D": -0.061}, "reverse_barrier": {"H": -0.165, "D": -0.117}, "reaction_energy": {"H": 0.08, "D": 0.056}}}, "rates": {"about": "Estimates as (kT/h) exp(−barrier/kT), with any zero-point term above, and with no entropy or tunnelling. They are for atoms that already lie as at that end, so the supply of a reactant isn't in them. A barrier under 0.15 eV has none, nor has a path with no top between its ends, or an end that is held or that lies over a dip. The isotope ratio is from the harmonic partition functions of the modes above. An error of 0.1 eV is a factor of 18 at 125 °C, and of 6 at 400 °C.", "forward at 125 °C": {"log10_per_second": {"HSE06": -8.9, "HISS": -13.1, "r²SCAN": -8.3}, "spread_in_decades": 4.8, "rate_over_that_with_D_for_every_moving_H": 2.2}, "forward at 400 °C": {"log10_per_second": {"HSE06": 0.2, "HISS": -2.2, "r²SCAN": 0.6}, "spread_in_decades": 2.8, "rate_over_that_with_D_for_every_moving_H": 1.7}, "reverse at 125 °C": {"log10_per_second": {"HSE06": -2.0, "HISS": -2.5, "r²SCAN": -2.5}, "spread_in_decades": 0.5, "rate_over_that_with_D_for_every_moving_H": 4.6}, "reverse at 400 °C": {"log10_per_second": {"HSE06": 4.3, "HISS": 4.1, "r²SCAN": 4.1}, "spread_in_decades": 0.2, "rate_over_that_with_D_for_every_moving_H": 2.6}}, "electrons_in_HSE06": {"gap of amorphous InGaZnO₄, eV": 2.62, "start": {"iao_charges": {"H246": -0.25, "Si170": 1.59, "In39": 1.25, "In34": 1.32, "O92": -0.84}}, "top": {"iao_charges": {"H246": 0.12, "Si170": 1.36, "In39": 1.14, "In34": 1.29, "O92": -0.85}, "localised orbitals over the valence edge of amorphous InGaZnO₄": [{"eV": 0.63, "spin": "both", "filling": 1.0, "largest_shares": {"O92": 0.24, "H246": 0.23, "Si170": 0.15, "O124": 0.08}}, {"eV": 3.94, "spin": "both", "filling": 0.0, "largest_shares": {"In39": 0.13, "O92": 0.06, "H246": 0.04, "Si170": 0.04}}]}, "end": {"iao_charges": {"H246": 0.36, "Si170": 1.47, "In39": 0.74, "In34": 1.3, "O92": -0.74}, "localised orbitals over the valence edge of amorphous InGaZnO₄": [{"eV": -0.22, "spin": "both", "filling": 1.0, "largest_shares": {"In39": 0.22, "Si170": 0.17, "O124": 0.09, "O117": 0.05}}, {"eV": 3.84, "spin": "both", "filling": 0.0, "largest_shares": {"In34": 0.16, "O92": 0.05, "Si170": 0.04, "In39": 0.04}}]}}, "ends_in_HSE06": {"start": [{"atom": "H246", "bonds_angstrom": {"Si170": 1.503}}, {"atom": "Si170", "bonds_angstrom": {"H246": 1.503, "O124": 1.615, "O198": 1.635, "O94": 1.635}, "bond_angles_degrees": [104.4, 105.0, 105.6, 108.9, 115.8, 116.4]}, {"atom": "In39", "bonds_angstrom": {"O92": 2.078, "O228": 2.145, "O90": 2.16, "O88": 2.182, "O117": 2.204}}, {"atom": "In34", "bonds_angstrom": {"O210": 1.983, "O92": 2.082, "O199": 2.151, "O185": 2.18, "O103": 2.362}}, {"atom": "O92", "bonds_angstrom": {"In39": 2.078, "In34": 2.082, "In23": 2.223}, "bond_angles_degrees": [106.2, 109.2, 129.0]}], "end": [{"atom": "H246", "bonds_angstrom": {"O92": 0.967}}, {"atom": "Si170", "bonds_angstrom": {"O124": 1.614, "O198": 1.632, "O94": 1.634, "In39": 2.792}, "bond_angles_degrees": [91.1, 104.0, 111.0, 111.2, 118.1, 119.3]}, {"atom": "In39", "bonds_angstrom": {"O117": 2.15, "O90": 2.214, "O228": 2.244, "O92": 2.441, "Si170": 2.792}}, {"atom": "In34", "bonds_angstrom": {"O210": 1.975, "O185": 2.125, "O199": 2.13, "O92": 2.165, "O103": 2.484}}, {"atom": "O92", "bonds_angstrom": {"H246": 0.967, "In34": 2.165, "In39": 2.441, "In23": 2.472}, "bond_angles_degrees": [91.1, 98.6, 102.6, 111.2, 115.5, 137.8]}]}, "near_atoms_in_HSE06_angstrom": {"start": {"H246": [-0.47, -0.07, -0.01], "O92": [2.17, -0.06, 0.6], "Si170": [-1.71, 0.15, -0.82], "In39": [1.46, -1.98, 0.97], "O94": [-1.49, 1.6, -1.54], "In34": [2.12, 1.04, -1.17], "O103": [0.62, 2.75, -0.54], "O198": [-3.01, 0.04, 0.16], "O124": [-1.8, -1.13, -1.8], "Zn51": [0.06, 1.85, 2.37], "O201": [-1.8, 0.9, 2.54], "O117": [-0.28, -2.19, 2.3], "Si153": [-1.01, 3.01, -0.82], "O213": [-1.84, 3.03, 0.55], "O199": [3.36, -0.55, -1.92], "O228": [2.7, -3.03, -0.44], "Ga6": [-3.57, 1.12, 1.69], "O210": [1.93, 1.83, -2.98], "O90": [0.5, -3.78, 0.26], "O106": [0.63, 0.62, 3.88], "O185": [3.38, 2.47, -0.12], "Ga8": [1.96, 3.63, 0.4], "O187": [1.56, 3.18, 2.11], "Zn59": [-1.54, -3.59, 1.67], "Ga3": [0.89, -3.21, 3.42], "Si155": [1.73, -4.34, -0.61], "O88": [2.32, -2.07, 2.97], "Si158": [3.63, -0.61, -3.53], "In23": [4.25, 0.11, 1.38], "Zn60": [2.31, -0.29, 3.96], "O98": [3.69, 1.02, 3.11], "O204": [-4.56, -0.1, 2.79], "O140": [-1.9, 1.43, 5.4], "Zn45": [0.74, 1.66, 5.68], "O225": [1.81, 3.26, 4.96], "O68": [3.82, -0.7, 5.09], "O62": [1.81, 0.44, 6.8], "In40": [3.98, -2.67, 5.12], "In27": [3.51, 4.69, 6.0], "Ga7": [-5.28, -0.98, 7.36]}, "top, those over 0.1 Å from the start": {"H246": [0.0, 0.0, 0.0], "O92": [1.19, 0.11, 0.37], "Si170": [-1.64, -0.03, -0.81], "In39": [0.71, -1.95, 0.36], "O94": [-1.44, 1.47, -1.48], "O103": [0.44, 2.87, -0.36], "O198": [-2.95, -0.05, 0.2], "O124": [-1.97, -1.23, -1.86], "Zn51": [0.3, 1.78, 2.36], "O201": [-1.65, 0.9, 2.5], "O117": [-0.11, -2.24, 2.28], "Si153": [-1.17, 2.93, -0.75], "O213": [-2.21, 2.87, 0.51], "O199": [3.33, -0.53, -1.83], "O228": [2.44, -2.96, -0.45], "Ga6": [-3.32, 1.29, 1.55], "O210": [1.8, 1.95, -2.96], "O90": [0.3, -3.99, 0.13], "O106": [0.77, 0.61, 3.9], "O187": [1.72, 3.21, 2.15], "Zn59": [-1.55, -3.65, 1.81], "Ga3": [1.17, -3.08, 3.42], "Si155": [1.65, -4.41, -0.65], "O88": [2.64, -1.98, 3.57], "Si158": [3.56, -0.62, -3.45], "In23": [4.72, 0.07, 1.74], "Zn60": [2.46, -0.18, 4.45], "O98": [3.83, 1.02, 3.27], "O204": [-4.42, -0.01, 2.83], "O140": [-1.67, 1.44, 5.38], "O68": [4.15, -0.56, 5.44], "O62": [1.86, 0.4, 6.67], "In27": [3.63, 4.72, 6.09], "Ga7": [-5.28, -0.95, 7.26]}, "end, those over 0.1 Å from the start": {"H246": [1.94, 0.42, 1.51], "O92": [2.29, -0.02, 0.73], "Si170": [-1.56, -0.2, -0.79], "In39": [0.57, -1.68, 0.24], "O94": [-1.27, 1.29, -1.4], "In34": [2.18, 1.11, -1.12], "O103": [0.5, 2.74, -0.31], "O198": [-2.81, -0.17, 0.26], "O124": [-1.93, -1.39, -1.81], "Zn51": [0.21, 1.91, 2.5], "O201": [-1.66, 0.93, 2.55], "O117": [-0.04, -2.14, 2.25], "Si153": [-1.13, 2.8, -0.72], "O213": [-2.19, 2.77, 0.5], "O199": [3.33, -0.55, -1.81], "O228": [2.35, -2.87, -0.42], "Ga6": [-3.35, 1.21, 1.58], "O210": [1.82, 1.91, -2.89], "O90": [0.2, -3.87, 0.18], "O106": [0.81, 0.61, 3.83], "O187": [1.69, 3.24, 2.16], "Zn59": [-1.37, -3.72, 1.65], "Ga3": [1.21, -2.99, 3.38], "Si155": [1.56, -4.31, -0.59], "O88": [2.69, -1.92, 3.6], "Si158": [3.56, -0.64, -3.43], "In23": [4.58, 0.02, 1.66], "Zn60": [2.48, -0.15, 4.54], "O98": [3.83, 1.03, 3.28], "O204": [-4.44, -0.05, 2.76], "O140": [-1.63, 1.47, 5.38], "Zn45": [0.62, 1.74, 5.65], "O225": [1.67, 3.27, 4.9], "O68": [4.22, -0.55, 5.49], "O62": [1.86, 0.42, 6.61], "In40": [4.05, -2.57, 5.08], "In27": [3.65, 4.78, 6.11], "Ga7": [-5.3, -0.9, 7.21]}}, "run_times": ["r²SCAN relaxation in our DFT code (245 atoms): 102 s on 16 vCPUs (AMD EPYC).", "r²SCAN single point with a search for lower states in our DFT code, 4 runs (245 atoms): 126 to 341 s each on 16 vCPUs (AMD EPYC, Intel Xeon).", "sketches of the reaction's routes from a model of springs: 4 s on 2 vCPUs (AMD EPYC).", "searches for saddles and their ends with a learned potential, and not DFT (245 atoms): 53 s on one shared H100.", "r²SCAN single point in our DFT code, 4 runs (245 atoms): 41 to 79 s each on 16 vCPUs (AMD EPYC, Intel Xeon).", "r²SCAN relaxation of a reaction's end in our DFT code, 2 runs (245 atoms): 178 to 227 s each on 16 vCPUs (Intel Xeon).", "r²SCAN elastic band in our DFT code (245 atoms): 1,653 s on 16 vCPUs (Intel Xeon).", "HSE06 relaxation in our DFT code (245 atoms): 22 s on one H200.", "HSE06 single point with a search for lower states in our DFT code, 4 runs (245 atoms): 34 to 43 s each on one H200.", "HSE06 relaxation of a reaction's end in our DFT code, 2 runs (245 atoms): 22 s each on one H200.", "HSE06 elastic band in our DFT code (245 atoms): 118 s on one H200.", "HISS single point with a search for lower states in our DFT code, 4 runs (245 atoms): 60 to 70 s each on one H200.", "r²SCAN displacements of hydrogen in our DFT code, 3 runs (245 atoms): 169 to 511 s each on 16 vCPUs (AMD EPYC, Intel Xeon)."]}